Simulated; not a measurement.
{"formula": "Ir2AuB2", "space_group": "I4/mmm", "property": "orbital make-up of the electronic states", "method": {"name": "r²SCAN, with Löwdin's projections of the states", "program": "our DFT code", "known_error": "In our tests on 61 crystals, our DFT code and VASP agreed within 0.05 eV on a centre and 1 point on a share nine times in ten, but another choice of orbitals often changes a share by 10 to 60% of itself, and typically moves a centre by 0.1 eV, or by 0.3 for an early metal's d and 0.7 for a metal's p."}, "notes": ["Our DFT code projects the states on free atoms' orbitals, made orthogonal by Löwdin's method, and our own script averages over energy, so counts and shares are approximate.", "A shell's centre is the mean energy of the middle 80% of its filled states, over all its element's atoms, and its marks are the means around their 10% and 90% points. Its count includes its share of the bonds, so a formally empty shell has one too.", "Energies are from the Fermi level, and states are counted down to −12 eV, or −17 for B 2p. A shell may have gaps between its marks, so its centre is a mean and needn't be a level. Weight in a distant band can pull a mark far out, and the centre too.", "Densities of states are of both spins, and are converged to about 5%, except beside narrow peaks and in dips. Those at the Fermi level are averaged over about 0.1 eV, so beside a steep edge they take in its tail.", "The rest of the states lies in shells that aren't named, such as most elements' outer s, or in no orbital, as between the atoms. Most metals' empty p shells aren't projected on, so their neighbours' counts and shares take in part of that weight.", "These states are calculated without spin–orbit coupling, which would split Au 5d and Ir 5d."], "structure": {"cell": {"a": 2.926, "c": 14.202}, "sites": [["Ir", "4e", 0, 0, 0.3573], ["Au", "2a", 0, 0, 0], ["B", "4d", 0, 0.5, 0.25]], "relaxed_in": "r²SCAN", "starting_structure": "a calculated one from the Alexandria database"}, "values": {"filled_shells": {"Ir 5d": {"electrons_per_atom": 7.8, "centre_eV": -3.64, "lower_mark_eV": -6.9, "upper_mark_eV": -1.1}, "Au 5d": {"electrons_per_atom": 9.7, "centre_eV": -4.35, "lower_mark_eV": -6.2, "upper_mark_eV": -1.9}, "B 2p": {"electrons_per_atom": 2.3, "centre_eV": -5.9, "lower_mark_eV": -10.7, "upper_mark_eV": -1.9}}, "states_at_the_fermi_level_per_eV_per_atom": 0.25, "mean_states_per_eV_per_atom_in_ranges_from_the_fermi_level": {"−1.5 to 0 eV": 0.54, "−0.3 to 0 eV": 0.29, "0 to 0.3 eV": 0.24, "0 to 1.5 eV": 0.27}, "shares_at_the_fermi_level_percent": {"Ir 5d": 54, "B 2p": 18, "Au 5d": 9, "the rest": 18}, "states_at_the_fermi_level_per_eV_per_atom_of_its_element": {"Ir 5d": 0.35, "Au 5d": 0.12, "B 2p": 0.11}}, "ground_state": {"method": "r²SCAN", "program": "our DFT code", "energy_above_hull_meV_per_atom": 49, "magnetic_order": "none"}, "notes_on_the_results": {"notes": ["Within 1.5 eV of the Fermi level the density of states, per eV and atom and averaged over about 0.1 eV, is highest (0.78) at −1.00 eV. Within 1.5 eV of the Fermi level it is lowest (0.23) at +0.30 eV."]}, "run_times": {"this_property": ["Our DFT code, r²SCAN single point with density of states (5 atoms, 12×12×12 k-mesh, 23×23×23 k-mesh for the density of states): 13 s on 16 vCPUs (AMD EPYC)."]}}